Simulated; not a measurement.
{"step": "Sc(cyclo[C(CH2)CHCHCHCH])(MeCp)* → Sc(MeCp)* + cyclo[C(CH2)CHCHCHCH]*", "abbreviations": {"MeCp": "methylcyclopentadienyl, C6H7"}, "face": "Al₃Sc(111)", "about": "Part of a network of reactions for the thermal atomic layer deposition of Al3Sc on itself. The slab was cut from the crystal at rev-vdW-DF2's lattice (a = 4.094 Å), and is 7.3 Å thick, with its lowest 50% of atoms held and Al and Sc outermost. In rev-vdW-DF2 it had the lowest surface energy of 9 endings of 5 low-index faces that aren't polar, each in its smallest cell, at chemical potentials midway between those of the film's equilibria with its two neighbouring solids. In rev-vdW-DF2's tests of this slab with Cl, CO and an adatom, a finer k-mesh than the energies' moved an energy of adsorption by up to 0.03 eV (2.3%), a wider cell (where the site was the same) by 0.04 eV (2.8%), and more held layers by 0.11 eV (7.6%), where the percentages are of those energies' mean size.", "method": "Plane-wave PAW DFT in our DFT code. rev-vdW-DF2 made the structures and vibrations, from starts that learned potentials proposed, and r²SCAN+rVV10, optB88-vdW and RPBE are single points on those structures. optB88-vdW is close kin to rev-vdW-DF2, so their agreement shows little, and RPBE has no dispersion, so it binds large fragments too weakly. A star marks what is adsorbed. Each fragment is alone in its cell on a clean face, where a film that grows is crowded and rough. Energies are electronic, with no zero-point energy unless they say so. The slab is Al84Sc28, with its lowest 56 atoms held, in a cell of 2.03 nm² by 27.5 Å, with a dipole correction. Its k-mesh is 2×2 shifted for structures and 2×2 shifted for energies, which are extrapolated from a Gaussian smearing of 0.2 eV. Each energy had a search for lower electronic states. rev-vdW-DF2's also tested for a magnet, and the other methods have spin only where it found one. Wavenumbers are with the slab held still, so by the reduced mass the stretch of a bond to one of its atoms is too low, by up to about half where that atom is much the lighter. Reactants and products are each at their lowest found, and apart, from runs that aren't among those timed here. Atoms count as bonded within 1.22 times the sum of their covalent radii plus 0.1 Å, and hollows of different stacking aren't told apart.", "search": "The learned potential PET-MAD began 64 scans, and refined the lowest. Another learned potential climbed from 32 copies of the lowest tops. DFT tried 3 of the lowest paths, and a lower one may exist. Moves between sites and conformers are taken to be faster than the step. One calculator jumped between all these structures, which is the likely cause of any warning on its trajectory's energy.", "known_errors": ["Against 15 barriers of small molecules on Ru, Rh, Ir and NiAl, derived from measurements (three are those of functionals that match molecular beams, one of them RPBE), the mean absolute error was 0.41 eV (46% of the mean size) in rev-vdW-DF2, 0.50 (55%) in r²SCAN+rVV10, 0.35 (39%) in optB88-vdW and 0.16 (18%) in RPBE. On average rev-vdW-DF2 put the 7 from the gas 0.56 eV (77%) too low, the 5 splittings on the surface 0.29 eV (31%) too low and the 3 recombinations 0.28 eV (22%) too high. In rev-vdW-DF2, 29 differences between them of over 0.2 eV (0.87 on average) were 58% off, and 86% had the right sign. So rev-vdW-DF2 missed our pass mark (0.2 eV and 25%, with differences under 50% off and 85% right in sign). RPBE met it. Trends between faces are barely tested. No measured case had a halogen, a precursor or a large ligand, or was on Mo or a silicide.", "In all 26 whole reactions that were checked against tabulated enthalpies (of metal halides, carbonyls and RuO₄), all four methods put the way from the gaseous precursor to the film too far uphill, by a mean 1.6 to 1.9 eV a molecule (47% to 57% of the mean size). Their spread doesn't show this error, and how it's shared among the steps is unknown.", "A random 162 steps were searched again on PET-MAD alone, about three times as hard and from another seed. In rev-vdW-DF2 its top was over 0.1 eV lower (about 14% of a typical barrier) in 24, and that much higher in 11. Only 10 of the lower ones were converged saddles that lead to the products, and those were at most 0.5 eV lower.", "As a test of the program alone, VASP made r²SCAN+rVV10 single points on the same structures for 1099 steps of smaller fragments without spin. Its barriers differed from our DFT code's by a mean 0.004 eV (0.6% of their mean size), and by at most 0.03."], "outcome": "The top is a saddle that was converged on DFT's forces, with a negative curvature along its mode. DFT relaxations from its two sides gave the structures before and after it. Those could stop at 0.05 eV/Å, so either may be a shelf and no true minimum. It's the highest point of a path of several stages, not all of which DFT followed.", "top_above_the_reactants_eV": {"rev-vdW-DF2": 0.64, "r²SCAN+rVV10": 0.73, "optB88-vdW": 0.7, "RPBE": 0.68, "range": "0.09 eV, 13% of their mean size (0.09 eV without RPBE)"}, "reaction_energy_eV": {"rev-vdW-DF2": -0.1, "r²SCAN+rVV10": -0.1, "optB88-vdW": -0.05, "RPBE": -0.14, "range": "0.09 eV, of values near zero (0.05 eV without RPBE)", "signs": "agree"}, "rates": {"about": "By transition-state theory, at kT/h over the highest in free energy of the top and the two sides, with no tunnelling, diffusion or count of equivalent paths. Where two fragments meet, a constant is per site, and is to be multiplied by both coverages. The adsorbate's atoms vibrate harmonically on a rigid slab, with imaginary modes and those under 50 cm⁻¹ raised to that, which understates the entropy of what is loosely bound.", "°C": [200, 300, 400], "forward": {"rev-vdW-DF2_zero_point_change_to_the_top_eV": -0.02, "rev-vdW-DF2_prefactor_over_the_top_at_300_°C_per_s": "4.1e+12", "log10_rate_constant_per_s": {"rev-vdW-DF2": [5.9, 7.1, 8.0], "r²SCAN+rVV10": [5.0, 6.4, 7.3], "optB88-vdW": [5.4, 6.7, 7.6], "RPBE": [5.6, 6.8, 7.7], "range": [0.9, 0.7, 0.7], "range_without_RPBE": [0.9, 0.7, 0.7]}}, "backward": {"rev-vdW-DF2_zero_point_change_to_the_top_eV": -0.01, "rev-vdW-DF2_prefactor_over_the_top_at_300_°C_per_s": "1.9e+12", "log10_rate_constant_per_s": {"rev-vdW-DF2": [4.4, 5.8, 6.8], "r²SCAN+rVV10": [3.5, 5.1, 6.2], "optB88-vdW": [4.5, 5.8, 6.8], "RPBE": [3.7, 5.2, 6.3], "range": [1.0, 0.7, 0.6], "range_without_RPBE": [1.0, 0.7, 0.6]}}}, "in_rev-vdW-DF2": {"apart": {"Sc(cyclo[C(CH2)CHCHCHCH])(MeCp)*": "Sc to 2 Al and 1 Sc; C to 1 Al and 1 Sc; H to 1 Sc (×2); C to 1 Sc", "Sc(MeCp)*": "Sc to 3 Al", "cyclo[C(CH2)CHCHCHCH]*": "C to 1 Al; C to 1 Sc (×5)"}, "along_the_path": {"before": {"eV_against_the_top_on_the_structures_mesh": -0.64, "parting_Sc1–C6_Å": 2.56, "bonded": "Sc to 3 Al and 2 Sc; C to 1 Al; C to 1 Sc (×5)"}, "top": {"eV_against_the_top_on_the_structures_mesh": 0.0, "parting_Sc1–C6_Å": 4.39, "bonded": "Sc to 2 Al and 1 Sc; C to 1 Al; C to 1 Sc (×5)"}, "after": {"eV_against_the_top_on_the_structures_mesh": -0.59, "parting_Sc1–C6_Å": 5.69, "bonded": "Sc to 3 Al; C to 1 Al; C to 1 Sc (×5)"}}, "at_the_top": {"bonds_to_the_slab_Å": {"Sc1–Al(s)": [2.61, 3.38], "Sc1–Sc(s)": [3.41], "C2–Al(s)": [2.1], "C5–Sc(s)": [2.53], "C6–Sc(s)": [2.49], "C8–Sc(s)": [2.51], "C10–Sc(s)": [2.54], "C12–Sc(s)": [2.52]}, "own_bonds_Å": {"C2–C5": 1.47, "C5–C6": 1.42, "C6–C8": 1.43, "C8–C10": 1.42, "C5–C12": 1.44, "C10–C12": 1.44, "Sc1–C18": 2.5, "C14–C18": 1.5, "Sc1–C19": 2.46, "C18–C19": 1.43, "Sc1–C21": 2.45, "C19–C21": 1.43, "Sc1–C23": 2.42, "C21–C23": 1.41, "Sc1–C25": 2.44, "C18–C25": 1.42, "C23–C25": 1.43}, "bader_charge_e": -0.58, "bader_charges_e": {"Sc1": 1.37, "C2": -0.53, "C5": -0.1, "C6": -0.16, "C8": -0.16, "C10": -0.22, "C12": -0.31, "C14": 0.03, "C18": -0.12, "C19": -0.21, "C21": -0.15, "C23": -0.18, "C25": -0.19}, "work_function_eV": {"clean": 4.43, "with_it": 3.85}, "d_band_centre_of_the_bonded_atoms_when_clean_eV": 1.96, "largest_move_of_a_slab_atom_Å": 0.47, "wavenumbers_cm-1": "54i 35 55 63 71 92 96 112 145 166 185 208 265 285 311 325 329 332 370 427 575 597 602 617 626 636 644 740 750 761 775 779 801 827 835 843 871 918 920 956 970 984 1008 1008 1010 1020 1024 1048 1059 1189 1211 1213 1219 1318 1336 1354 1363 1371 1380 1387 1395 1437 1439 1445 1472 2927 2962 2975 3021 3024 3028 3044 3094 3108 3121 3121 3135 3148", "structure_Å": "Sc1 0.00 0.00 2.12; C2 4.42 -3.61 2.17; H3 4.31 -2.58 2.55; H4 5.31 -4.08 2.62; C5 3.20 -4.41 2.32; C6 1.88 -3.94 2.55; H7 1.62 -2.91 2.79; C8 0.97 -5.04 2.49; H9 -0.09 -5.01 2.72; C10 1.72 -6.21 2.22; H11 1.36 -7.23 2.36; C12 3.10 -5.83 2.09; H13 3.94 -6.52 2.23; C14 -1.39 -2.77 3.95; H15 -0.44 -3.23 4.26; H16 -2.14 -3.03 4.71; H17 -1.71 -3.23 3.00; C18 -1.27 -1.28 3.84; C19 -2.19 -0.42 3.16; H20 -3.09 -0.75 2.63; C21 -1.83 0.93 3.46; H22 -2.36 1.81 3.10; C23 -0.67 0.91 4.26; H24 -0.14 1.78 4.63; C25 -0.32 -0.46 4.49; H26 0.51 -0.81 5.10; Sc(s) -2.44 -0.78 -0.13; Al(s) -0.31 -2.63 0.01; Al(s) 0.26 0.16 -0.47; Al(s) 4.72 -3.56 0.09; Sc(s) 1.89 -4.71 0.18"}}, "notes": ["Whatever has over nine atoms other than H is in a wider cell than the rest. Each energy is taken against its own cell's clean slab."], "run_times": ["a search for a fragment's poses with the learned potential PET-MAD (138 atoms): 1,580 s on 16 vCPUs (AMD EPYC).", "a search for a step's saddles with the learned potential PET-MAD (138 atoms): 10,547 s on 16 vCPUs (AMD EPYC).", "rev-vdW-DF2 search for a saddle and its ends in our DFT code, with the learned potential PET-MAD choosing the steps (138 atoms): 1,366 s on 16 vCPUs (AMD EPYC).", "rev-vdW-DF2 relaxation of a slab in our DFT code (112 atoms): 53 s on 16 vCPUs (AMD EPYC).", "rev-vdW-DF2 single point on a slab in our DFT code, with a search for lower electronic states, 3 runs (112 to 138 atoms): 47 to 405 s each on 16 vCPUs (AMD EPYC).", "r²SCAN+rVV10 single point on a slab in our DFT code, with a search for lower electronic states, 2 runs (112 to 138 atoms): 130 to 153 s each on 16 vCPUs (AMD EPYC).", "optB88-vdW single point on a slab in our DFT code, with a search for lower electronic states, 2 runs (112 to 138 atoms): 37 to 57 s each on 16 vCPUs (AMD EPYC).", "RPBE single point on a slab in our DFT code, with a search for lower electronic states, 2 runs (112 to 138 atoms): 30 to 37 s each on 16 vCPUs (AMD EPYC).", "searches for saddles and their ends with a learned potential, and not DFT (138 atoms): 37 s on one shared H100.", "rev-vdW-DF2 force constants of an adsorbate by finite differences in our DFT code, 5 runs (138 atoms): 611 to 883 s each on 16 vCPUs (AMD EPYC)."]}